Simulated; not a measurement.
{"film": "amorphous InGaZnO₄", "defect": "one added H", "series": "Added H atoms in amorphous InGaZnO₄, from site to site", "method": "Plane-wave PAW DFT in our DFT code, at the one k-point (¼, ¼, ¼) and at the film's own fixed lattice. r²SCAN found the structures, with the middle of a smooth cutoff at 330 eV in the searches and then at 540 eV. HSE06, DD-PBE0 and HISS are single points at those structures, at 510 eV. DD-PBE0 has 1/ε∞ = 0.276 of exact exchange, by the film's calculated ε∞, and HISS is a double range-separated hybrid. An even number of electrons was relaxed without spin, and then tested for a lower magnetic state in r²SCAN, but in the hybrids only at saddles with a narrow gap. \"HSE06, relaxed\" is no single point, but has each structure converged again in HSE06. At each charge DFT relaxed starting structures about the site, and for a full shell that stayed there a learned potential proposed more. The lowest form at the site was taken, which needn't be the lowest in the cell. Where hops were searched, it then settled, step by step, into any lower minimum that it reaches with its electrons kept, either over less than 0.2 eV or, if that minimum is no hop away, by a way no higher than its lowest hop. Values are for the settled form unless they say otherwise. H was searched throughout one sphere, of radius 3.5 Å about an O, so its forms lie at different places. At +1 it's a hydroxyl. At −1 it was searched as H⁻ on metal, and separately as a hydroxyl beside two electrons that metals trap within 4.2 Å of the H, and a level takes the lower of those in each method unless it says otherwise. That second search mostly began by drawing two metals together as the O between them made way. It had no learned potential, hops or settling, so how fast its form arises is unknown, and charge 0 wasn't started from it. A hop moves an O or H by over 1.5 Å to another site, or changes what an H is bonded to. It keeps any trapped electrons at every minimum and saddle on its way, and in r²SCAN has a barrier back of at least 0.15 eV. Its barrier is r²SCAN's highest saddle over the start, with no zero-point energy or correction for images. Where it has several, those within 0.1 eV of that one were tested too, and some lower ones, as where its prefactor is large. Its rate adds the waiting time over any of them that lengthens the wait by a quarter or more in some method. An untested one may still be the slowest. A rate is along that one way, and counts no time in any minimum but the start. A hop's end may fall further. A single hop may be undone, so these aren't the activation energies of diffusion. Climbing-image nudged elastic bands (NEBs) ran towards the likeliest neighbouring minima. A saddle was sought at each hump, and any that converged was relaxed down both sides, until saddles, or NEBs with no hump, joined the two ends, or a few rounds had run. The lowest hops found are given, with each sort of end in turn. Rates are from harmonic transition-state theory with quantum modes and no thermal expansion, times Skodje and Truhlar's tunnelling factor for a parabolic barrier. A prefactor is one saddle's rate divided by exp(−barrier/kT), so it includes the zero-point energy, which the barrier leaves out. Every method's rate has r²SCAN's prefactor, in which any other mode within 15 cm⁻¹ of zero counts as 15. The modes are the whole cell's, at the lower cutoff. Structures and charges are r²SCAN's. In, Ga and Zn count as bonded to O within 2.65, 2.35 and 2.5 Å, and to H within 2.45, 2.2 and 2.25. A bond to O is broken or made if it passes that by 0.15 Å on both sides. Coordinates are in Å from the O, the vacant site, the H or the middle of two H.", "film's_making": "The film is modelled by 8 cubic, periodic and stoichiometric cells of 168 atoms, with no surface and no hydrogen of their own. A learned potential cooled each from a melt, at 10 K/ps from 1,900 to 700 K, at no pressure. r²SCAN relaxed the cells to zero pressure, though a cube keeps a shear stress of about 1 GPa, and aged them: it put a vacancy (neutral, and +2) or a proton at each O, or a hydride beside each metal atom, relaxed, undid that and relaxed again, and kept any form that was over 0.04 eV lower with no O–O or metal–metal bond. A wider search can still find lower ones. A sputtered or ALD film isn't made so, and its structure may differ.", "known_errors": "At 34 sites r²SCAN's search was repeated with twice the effort and another seed. Of their 50 lowest barriers, 37 stayed within 0.05 eV. The rest moved by a median of 24%, and three several-fold, mostly as the defect began in another form. At the full cutoff and with opposite finite differences, 12 hops' r²SCAN prefactors moved by 0.08 of a decade (root mean square; 20%), but the harmonic approximation itself wasn't tested. Converged again in cells eight times as large, in r²SCAN at the lower cutoff, 61 barriers moved by 0.10 eV (root mean square; 12% of their mean), and most where the defect rearranges the film widely. Nine more had saddles whose filled level lay over r²SCAN's conduction edge or within 0.3 eV of it, and at least four of those ionised. Even with their electrons kept at the defect, the nine fell by 25% on average (17% in HSE06 at those structures), and two by over 75%. At the same structures, 31 r²SCAN barriers differed in VASP by 0.05 eV (root mean square; 6%). Against the RPA at the same structures, 36 barriers of defects with H were on average 12% lower in r²SCAN, and 7 to 8% in HSE06 and DD-PBE0, while HISS's scattered by 12%. For 24 of bare vacancies, the root mean square difference was 5% in HSE06 and DD-PBE0, 10% in r²SCAN and 14% in HISS. ", "lab_check": "We found no measurement of single hops in a film, or of H⁻'s, so only H⁺'s long-range diffusion was tested. For H⁺ in crystalline In₂O₃, HSE06's diffusivity at 450 °C was 6 times the measured one, within our bar of 30 times, but its activation energy was 44% (0.21 eV) too high, which misses our bar of 25%. In amorphous InGaZnO₄, HSE06's diffusivity (a geometric mean of eight cells) was off from four measured ones by a factor of 12 (from the logarithms' root mean square), within the bar of 30, being about 12 times too low at 100 °C and 19 times too high at 400. Its activation energy was 54% (0.44 eV) over the slope through those four, which misses the bar of 25%, and the other methods' were 46 to 68% over. The search was widened after the first comparison, in which HSE06 had a factor of 14 and 61%. The four are from one study, by way of a later paper's figure, of films rich in H whose ratio we took to be 1:1:1, and don't lie on one line: deuterium's slope up to 200 °C is 0.89 eV, and H's from 300 °C is 1.29. In crystalline ZnO, where we set no bar as measured slopes disagree, HSE06's diffusivity at 300 °C was about 85 times two measured ones, which traps may lower. Models of films' anneals and transistors' drift that were built on like calculations have missed their tests against measurements.", "cell": {"atoms": "In24 Ga24 Zn24 O96", "side_Å": 12.75, "film's_density_g/cm³": 5.84}, "site": "cell 6, site 131, an O that was chosen at random, apart from its cell's others", "charges": [{"charge": "+1", "start": {"hydrogen_is": "a hydroxyl", "hydrogen": [{"nearest_O_Å": 0.971, "next_O_Å": 2.33, "between_those_O_Å": 3.04, "nearest_O's_metals": "Ga at 2.01 Å (5 O), Zn at 2.01 Å (4 O), Zn at 2.10 Å (5 O)", "Bader_charge_e": 0.59}]}, "search": "16 relaxations at neighbouring places, 26 NEBs and 29 saddles, after pooling with another search in this cell", "hops": [{"hop": "the proton moves to another O", "saddles_on_the_way": 3, "H_moves_Å": [1.19], "film's_change": {"furthest_move": "O by 0.86 Å", "move_over_0.5_Å": "3 O and 1 Zn", "bonds_broken": "1 In–O and 1 Zn–O", "bonds_made": "1 Ga–O and 1 Zn–O"}, "saddle": {"its_unstable_mode_moves_most": "H", "hydrogen": [{"nearest_O_Å": 1.169, "next_O_Å": 1.25, "between_those_O_Å": 2.37, "nearest_O's_metals": "Ga at 1.86 Å (5 O), In at 2.13 Å (6 O), In at 2.56 Å (6 O)", "Bader_charge_e": 0.62}], "atoms_within_3.5_Å_of_the_moving_H_xyz": "H 0.00 0.00 0.00; O -0.51 0.34 -0.99; O 0.79 -0.63 0.73; Ga 1.95 0.04 -0.70; Ga -2.23 -0.16 -0.50; In -0.26 -2.60 0.74; O -2.18 -1.54 0.73; O -2.29 1.26 0.99; O 1.74 -1.35 -1.86; Zn 1.18 -0.41 2.65; In -0.08 1.86 -2.42; O 1.92 1.53 -1.84; O 1.45 2.53 0.96; In -0.24 -1.57 -2.67; O -0.33 -3.08 -1.22; Zn -2.25 -0.17 2.46; O -2.31 -1.17 -2.16", "imaginary_wavenumber_cm⁻¹": 628}, "end": {"hydrogen_is": "a hydroxyl", "hydrogen": [{"nearest_O_Å": 0.977, "next_O_Å": 2.22, "between_those_O_Å": 2.64, "nearest_O's_metals": "Ga at 1.90 Å (5 O), In at 2.15 Å (6 O)", "Bader_charge_e": 0.62}]}, "end_over_the_start_eV": {"r²SCAN": 0.42, "HSE06": 0.36, "DD-PBE0": 0.37, "HISS": 0.39, "HSE06, relaxed": 0.37}, "barrier_eV": {"r²SCAN": 0.69, "HSE06": 0.63, "DD-PBE0": 0.65, "HISS": 0.69, "HSE06, relaxed": 0.64}, "barrier's_range_across_methods": {"eV": 0.06, "percent_of_their_mean": 9}, "zero-point_change_eV": -0.11, "rates": {"100 °C": {"prefactor_THz": 9.5, "log10_of_the_rate_per_second": {"r²SCAN": 3.6, "HSE06": 4.4, "DD-PBE0": 4.3, "HISS": 3.7, "HSE06, relaxed": 4.3}, "range_in_decades": 0.8, "H's_rate_over_D's": 3.8}, "250 °C": {"prefactor_THz": 3.2, "log10_of_the_rate_per_second": {"r²SCAN": 5.8, "HSE06": 6.4, "DD-PBE0": 6.3, "HISS": 5.9, "HSE06, relaxed": 6.3}, "range_in_decades": 0.6, "H's_rate_over_D's": 2.7}, "400 °C": {"prefactor_THz": 1.8, "log10_of_the_rate_per_second": {"r²SCAN": 7.1, "HSE06": 7.5, "DD-PBE0": 7.4, "HISS": 7.1, "HSE06, relaxed": 7.4}, "range_in_decades": 0.4, "H's_rate_over_D's": 2.2}}}, {"hop": "the proton moves to another O", "saddles_on_the_way": 3, "H_moves_Å": [3.16], "film's_change": {"furthest_move": "Zn by 0.92 Å", "move_over_0.5_Å": "1 Zn and 1 In", "bonds_broken": "2 In–O and 2 Zn–O", "bonds_made": "2 In–O and 1 Zn–O"}, "saddle": {"its_unstable_mode_moves_most": "H", "hydrogen": [{"nearest_O_Å": 1.203, "next_O_Å": 1.29, "between_those_O_Å": 2.49, "nearest_O's_metals": "Ga at 1.86 Å (5 O), Zn at 2.09 Å (5 O), Zn at 2.16 Å (4 O)", "Bader_charge_e": 0.6}], "atoms_within_3.5_Å_of_the_moving_H_xyz": "H 0.00 0.00 0.00; O -1.19 -0.18 -0.08; O 1.28 0.17 -0.01; Ga -1.30 1.09 -1.43; In 1.18 -1.97 -0.09; Zn -1.55 1.08 1.55; O 0.23 -1.73 1.83; O 0.38 1.48 -2.08; Zn 1.87 0.63 1.78; O 0.09 1.06 2.65; O 0.44 -2.06 -2.00; Ga 2.21 1.19 -1.48; O -1.45 2.53 -0.01; Zn -3.03 -1.26 0.23; O -1.49 -0.08 -3.01", "imaginary_wavenumber_cm⁻¹": 1027}, "end": {"hydrogen_is": "a hydroxyl", "hydrogen": [{"nearest_O_Å": 0.988, "next_O_Å": 1.74, "between_those_O_Å": 2.69, "nearest_O's_metals": "Zn at 1.96 Å (4 O), Ga at 1.99 Å (5 O)", "Bader_charge_e": 0.6}]}, "end_over_the_start_eV": {"r²SCAN": 0.22, "HSE06": 0.16, "DD-PBE0": 0.15, "HISS": 0.11, "HSE06, relaxed": 0.16}, "barrier_eV": {"r²SCAN": 0.91, "HSE06": 0.91, "DD-PBE0": 0.94, "HISS": 1.1, "HSE06, relaxed": 0.91}, "barrier's_range_across_methods": {"eV": 0.19, "percent_of_their_mean": 20}, "zero-point_change_eV": -0.15, "rates": {"100 °C": {"prefactor_THz": 60.0, "log10_of_the_rate_per_second": {"r²SCAN": 1.4, "HSE06": 1.5, "DD-PBE0": 1.1, "HISS": -1.0, "HSE06, relaxed": 1.4}, "range_in_decades": 2.5, "H's_rate_over_D's": 5.3}, "250 °C": {"prefactor_THz": 12.0, "log10_of_the_rate_per_second": {"r²SCAN": 4.3, "HSE06": 4.3, "DD-PBE0": 4.0, "HISS": 2.5, "HSE06, relaxed": 4.3}, "range_in_decades": 1.8, "H's_rate_over_D's": 3.2}, "400 °C": {"prefactor_THz": 5.7, "log10_of_the_rate_per_second": {"r²SCAN": 5.9, "HSE06": 6.0, "DD-PBE0": 5.7, "HISS": 4.5, "HSE06, relaxed": 5.9}, "range_in_decades": 1.4, "H's_rate_over_D's": 2.5}}}, {"hop": "the proton moves to another O", "saddles_on_the_way": 2, "at_the_highest": "H turns on its O", "H_moves_Å": [3.34], "film's_change": {"furthest_move": "Zn by 0.86 Å", "move_over_0.5_Å": "1 Zn and 1 O", "bonds_broken": "1 Zn–O", "bonds_made": "1 Zn–O"}, "saddle": {"its_unstable_mode_moves_most": "H", "hydrogen": [{"nearest_O_Å": 0.963, "next_O_Å": 1.9, "between_those_O_Å": 2.64, "nearest_O's_metals": "Ga at 2.05 Å (5 O), Zn at 2.05 Å (4 O), Zn at 2.07 Å (5 O)", "Bader_charge_e": 0.55}], "atoms_within_3.5_Å_of_the_moving_H_xyz": "H 0.00 0.00 0.00; O 0.52 -0.57 0.57; O -1.22 -0.41 -1.40; Zn 0.18 1.07 1.75; Ga 0.28 -1.78 -1.06; O -0.28 2.14 0.25; Ga -1.52 1.43 -0.86; Zn 0.16 -2.15 1.85; O 1.89 -1.22 -1.75; O 0.05 -3.20 0.10; O -0.61 0.21 3.29; O -3.08 1.57 0.08", "imaginary_wavenumber_cm⁻¹": 508}, "end": {"hydrogen_is": "a hydroxyl", "hydrogen": [{"nearest_O_Å": 0.987, "next_O_Å": 1.88, "between_those_O_Å": 2.79, "nearest_O's_metals": "Zn at 1.93 Å (4 O), Zn at 2.06 Å (5 O), Zn at 2.15 Å (4 O)", "Bader_charge_e": 0.61}]}, "end_over_the_start_eV": {"r²SCAN": 0.87, "HSE06": 0.91, "DD-PBE0": 0.92, "HISS": 1.0, "HSE06, relaxed": 0.91}, "barrier_eV": {"r²SCAN": 1.04, "HSE06": 1.0, "DD-PBE0": 1.0, "HISS": 0.98, "HSE06, relaxed": 1.0}, "barrier's_range_across_methods": {"eV": 0.07, "percent_of_their_mean": 7}, "zero-point_change_eV": -0.01, "other_saddles_that_slow_it": [{"over_r²SCAN's_highest_eV": {"r²SCAN": -0.05, "HSE06": 0.05, "DD-PBE0": 0.09, "HISS": 0.27}, "imaginary_wavenumber_cm⁻¹": 911, "zero-point_change_eV": -0.16, "prefactor_THz": {"100 °C": 250.0, "250 °C": 75.0, "400 °C": 39.0}}], "rates": {"100 °C": {"prefactor_THz": 17.0, "log10_of_the_rate_per_second": {"r²SCAN": -0.9, "HSE06": -0.4, "DD-PBE0": -0.5, "HISS": -2.4, "HSE06, relaxed": -0.4}, "range_in_decades": 2.0, "H's_rate_over_D's": 1.5}, "250 °C": {"prefactor_THz": 17.0, "log10_of_the_rate_per_second": {"r²SCAN": 3.2, "HSE06": 3.4, "DD-PBE0": 3.2, "HISS": 1.9, "HSE06, relaxed": 3.4}, "range_in_decades": 1.5, "H's_rate_over_D's": 1.5}, "400 °C": {"prefactor_THz": 17.0, "log10_of_the_rate_per_second": {"r²SCAN": 5.4, "HSE06": 5.4, "DD-PBE0": 5.3, "HISS": 4.3, "HSE06, relaxed": 5.4}, "range_in_decades": 1.2, "H's_rate_over_D's": 1.5}}, "notes": ["Its rates, and H's over D's (in r²SCAN), count the other saddle given too, while the barrier and the prefactor beside them are those of r²SCAN's highest alone. A height over it is from single points at both saddles, as the search left them, with spin tested only at a narrow gap. Relaxed HSE06 takes HSE06's."]}]}, {"charge": "−1", "start": {"hydrogen_is": "H on metal", "hydrogen": [{"nearest_O_Å": 2.527, "its_metals": "Zn at 1.71 Å (4 O), In at 1.93 Å (6 O)", "Bader_charge_e": -0.45}]}, "search": "22 relaxations at neighbouring places, 13 NEBs and 17 saddles, after pooling with another search in this cell", "ionising": "It can give electrons to the conduction band, as it becomes a hydroxyl. In r²SCAN the lowest such way found has its top 1.38 eV over the start. That is only an upper bound, and has no rate, since the band lies well over its true edge at this k-point. That way is lower than any hop that was found at this charge, so in r²SCAN it would probably ionise first.", "hops": [{"hop": "H moves among the metals", "saddles_on_the_way": 2, "H_moves_Å": [5.02], "film's_change": {"furthest_move": "O by 0.65 Å", "move_over_0.5_Å": "1 O", "bonds_broken": "1 Zn–O"}, "saddle": {"its_unstable_mode_moves_most": "H", "hydrogen": [{"nearest_O_Å": 2.214, "its_metals": "Zn at 1.73 Å (4 O), Zn at 1.75 Å (4 O)", "Bader_charge_e": -0.44}], "atoms_within_3.5_Å_of_the_moving_H_xyz": "H 0.00 0.00 0.00; Zn 0.19 0.08 1.72; Zn -0.44 -1.61 -0.53; O -0.64 -0.28 -2.10; O 1.09 -1.62 1.35; Zn 1.06 0.67 -2.16; O -1.77 0.02 1.93; O 0.56 2.54 -0.77; O 2.04 0.99 1.56; In 2.75 -0.98 0.24; O 2.70 0.84 -1.06; Ga -1.16 2.83 -0.28; O -2.32 -2.05 0.00; O -2.62 1.60 -0.57; Zn -2.34 0.49 -2.26; Ga 2.38 2.33 0.22; In -3.33 -0.15 0.55", "imaginary_wavenumber_cm⁻¹": 149}, "end": {"hydrogen_is": "H on metal", "hydrogen": [{"nearest_O_Å": 2.399, "its_metals": "Ga at 1.69 Å (4 O), Zn at 1.74 Å (4 O)", "Bader_charge_e": -0.45}]}, "end_over_the_start_eV": {"r²SCAN": 0.68, "HSE06": 0.65, "DD-PBE0": 0.65, "HISS": 0.62}, "barrier_eV": {"r²SCAN": 1.41, "HSE06": 1.42, "DD-PBE0": 1.43, "HISS": 1.47, "HSE06, relaxed": 1.42}, "barrier's_range_across_methods": {"eV": 0.05, "percent_of_their_mean": 4}, "zero-point_change_eV": 0.0, "rates": {"100 °C": {"prefactor_THz": 15.0, "log10_of_the_rate_per_second": {"r²SCAN": -5.9, "HSE06": -6.0, "DD-PBE0": -6.1, "HISS": -6.6, "HSE06, relaxed": -6.0}, "range_in_decades": 0.7, "H's_rate_over_D's": 1.0}, "250 °C": {"prefactor_THz": 16.0, "log10_of_the_rate_per_second": {"r²SCAN": -0.4, "HSE06": -0.4, "DD-PBE0": -0.5, "HISS": -0.9, "HSE06, relaxed": -0.4}, "range_in_decades": 0.5, "H's_rate_over_D's": 1.0}, "400 °C": {"prefactor_THz": 16.0, "log10_of_the_rate_per_second": {"r²SCAN": 2.6, "HSE06": 2.6, "DD-PBE0": 2.5, "HISS": 2.2, "HSE06, relaxed": 2.6}, "range_in_decades": 0.4, "H's_rate_over_D's": 1.0}}, "notes": ["At the end, relaxing in HSE06 led to another structure, with a move of 0.7 Å, so that has no value."]}, {"hop": "from H on metal to a hydroxyl", "saddles_on_the_way": 1, "H_moves_Å": [2.04], "film's_change": {"furthest_move": "O by 0.50 Å", "bonds_broken": "1 In–O"}, "saddle": {"its_unstable_mode_moves_most": "H", "hydrogen": [{"nearest_O_Å": 1.362, "next_O_Å": 2.62, "between_those_O_Å": 3.17, "nearest_O's_metals": "Ga at 1.85 Å (4 O), Ga at 1.94 Å (5 O), Zn at 2.29 Å (5 O)", "its_metals": "In at 1.83 Å (5 O), Zn at 1.97 Å (5 O)", "Bader_charge_e": -0.01}], "atoms_within_3.5_Å_of_the_moving_H_xyz": "H 0.00 0.00 0.00; O -0.55 -0.53 1.13; In 1.74 -0.10 -0.55; Zn -1.04 1.61 0.45; Ga -0.62 -2.28 0.56; O -2.16 0.77 -1.28; Ga 0.49 0.13 2.63; O 0.91 -2.54 -0.40; O 0.31 1.98 1.97; O 2.19 0.24 1.76; Zn -0.86 1.90 -2.23; O -0.79 -1.52 -2.83; O -2.22 -2.42 -0.38; O 2.79 1.74 -0.63; O -2.89 1.49 1.19; O -1.01 3.24 -0.67", "imaginary_wavenumber_cm⁻¹": 1212}, "end": {"hydrogen_is": "a hydroxyl", "hydrogen": [{"nearest_O_Å": 0.996, "next_O_Å": 2.59, "between_those_O_Å": 3.21, "nearest_O's_metals": "Ga at 1.89 Å (4 O), Ga at 2.00 Å (5 O)", "Bader_charge_e": 0.45}], "trapped_electrons": {"of_the_highest_filled_level": "In with 4 O has 20% (and gains 0.74 e)"}}, "end_over_the_start_eV": {"r²SCAN": 1.3, "HSE06": 1.27, "DD-PBE0": 1.33, "HISS": 1.52, "HSE06, relaxed": 1.22}, "barrier_eV": {"r²SCAN": 1.69, "HSE06": 1.72, "DD-PBE0": 1.76, "HISS": 1.93, "HSE06, relaxed": 1.7}, "barrier's_range_across_methods": {"eV": 0.24, "percent_of_their_mean": 14}, "zero-point_change_eV": -0.07, "rates": {"100 °C": {"prefactor_THz": 1500.0, "log10_of_the_rate_per_second": {"HSE06": -8.0, "DD-PBE0": -8.6, "HISS": -10.9, "HSE06, relaxed": -7.8}, "range_in_decades": 3.0, "H's_rate_over_D's": 3.0}, "250 °C": {"prefactor_THz": 650.0, "log10_of_the_rate_per_second": {"HSE06": -1.8, "DD-PBE0": -2.2, "HISS": -3.8, "HSE06, relaxed": -1.6}, "range_in_decades": 2.2, "H's_rate_over_D's": 2.0}, "400 °C": {"prefactor_THz": 470.0, "log10_of_the_rate_per_second": {"HSE06": 1.8, "DD-PBE0": 1.5, "HISS": 0.2, "HSE06, relaxed": 1.9}, "range_in_decades": 1.7, "H's_rate_over_D's": 1.7}}, "notes": ["At the saddle, in r²SCAN, the highest filled level lies over the conduction edge or within 0.3 eV of it, so in a larger cell the band may take its electrons.", "At the end, in r²SCAN and HSE06, the highest filled level lies over the conduction edge or within 0.3 eV of it, so in a larger cell the band may take its electrons."]}]}], "note_on_the_runs": "A run of rough relaxations has up to four, with the time of all and the steps of the longest.", "run_times": ["rough r²SCAN relaxations of a search, in our DFT code, 10 runs (169 atoms): 185 to 436 s each on 8 vCPUs (AMD EPYC).", "rough r²SCAN bands, with their saddles and descents, in our DFT code, 39 runs (169 atoms): 170 to 1,927 s each on 8 vCPUs (AMD EPYC).", "a rough r²SCAN saddle and its descents, in our DFT code, 2 runs (169 atoms): 372 to 442 s each on 4 vCPUs (AMD EPYC).", "r²SCAN saddle search and single point, in our DFT code, 6 runs (169 atoms): 237 to 513 s each on 8 vCPUs (AMD EPYC, AMD EPYC 9755).", "single points in HSE06, DD-PBE0, HISS, with the search for lower states, in our DFT code, 3 runs (169 atoms): 39 to 41 s each on one H100.", "HSE06 saddle search and single point, in our DFT code, 2 runs (169 atoms): 28 s each on one H100.", "r²SCAN relaxation and single point, in our DFT code, 5 runs (169 atoms): 214 to 298 s each on 8 vCPUs (AMD EPYC, AMD EPYC 9755).", "single points in HSE06, DD-PBE0, HISS, with the search for lower states, in our DFT code, 7 runs (169 atoms): 38 to 116 s each on one H200.", "HSE06 relaxation and single point, in our DFT code, 3 runs (169 atoms): 24 to 25 s each on one H100.", "the whole cell's rough r²SCAN force constants, by finite differences, in our DFT code, 5 runs (169 atoms): 170 to 220 s each on one H200.", "the whole cell's rough r²SCAN force constants, by finite differences, in our DFT code, 3 runs (169 atoms): 170 to 223 s each on one H100.", "HSE06 saddle search and single point, in our DFT code, 3 runs (169 atoms): 28 to 32 s each on one H200.", "HSE06 relaxation and single point, in our DFT code, 2 runs (169 atoms): 25 s each on one H200.", "single points in r²SCAN, HSE06, DD-PBE0, HISS, with the search for lower states, in our DFT code, 2 runs (169 atoms): 40 to 65 s each on one H100."]}